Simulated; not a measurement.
{"formula": "Mg3ZnO4", "space_group": "R-3m", "property": "electronic permittivity and Born charges", "method": {"name": "HSE06 perturbation theory, with the ions held, on the structure from r²SCAN", "program": "dft", "known_error": "In our tests of HSE06 on 19 crystals without moments, the electronic permittivity was typically 2% from the measured one, and at worst 35% too low."}, "notes": ["The indices and the reflectance, at normal incidence, hold well below the gap and above the vibrations, and the polarisability is by Clausius and Mossotti's relation. A single permittivity is a mean over directions, and the single index and the reflectance follow from the mean electronic permittivity. The principal indices are listed lowest first, and the birefringence is their spread.", "Tensors have x along a and y in the plane of a and b, and a Born tensor is that of the atom at its site's listed position, with a row for each direction of the field. An element's sites are numbered in the structure's order.", "The structure's stability wasn't tested in HSE06.", "The remaining notes are on the crystal's structure and ground state.", "The gap in r²SCAN is typically 20 to 30% too narrow, by our tests."], "structure": {"cell": {"a": 2.987, "c": 29.208}, "sites": [["Mg", "3a", 0, 0, 0], ["Mg", "6c", 0, 0, 0.2503], ["Zn", "3b", 0, 0, 0.5], ["O", "6c", 0, 0, 0.1237], ["O", "6c", 0, 0, 0.3748]], "relaxed_in": "r²SCAN", "starting_structure": "a calculated one from the Materials Project"}, "values": {"electronic_permittivity": 3.27, "refractive_index": 1.81, "principal_refractive_indices": [1.799, 1.812, 1.812], "birefringence": 0.013, "reflectance_below_the_gap": 0.083, "electronic_polarisability_Å3_per_formula_unit": 7.73, "electronic_permittivity_tensor": [[3.28, 0, 0], [0, 3.28, 0], [0, 0, 3.24]], "born_charges_e": [{"site": "Mg1", "mean": 2.05, "tensor": [[1.99, 0, 0], [0, 1.99, 0], [0, 0, 2.16]]}, {"site": "Mg2", "mean": 2.05, "tensor": [[2.01, 0, 0], [0, 2.01, 0], [0, 0, 2.13]]}, {"site": "Zn", "mean": 2.19, "tensor": [[2.35, 0, 0], [0, 2.35, 0], [0, 0, 1.86]]}, {"site": "O1", "mean": -2.12, "tensor": [[-2.18, 0, 0], [0, -2.18, 0], [0, 0, -1.99]]}, {"site": "O2", "mean": -2.05, "tensor": [[-2.0, 0, 0], [0, -2.0, 0], [0, 0, -2.15]]}]}, "ground_state": {"method": "r²SCAN", "program": "dft", "energy_above_hull_meV_per_atom": 26, "magnetic_order": "none"}, "run_times": {"this_property": ["HSE06 single point (8 atoms, 49 k-points): 8 s on 16 vCPUs (AMD EPYC).", "HSE06 DFPT permittivity and Born charges with their ground state, 2 runs (8 atoms): 2.7 min (49 k-points) and 8.5 min (128 k-points, 128-point k-mesh for the field's response in a reduced basis, 784-point k-mesh for the sum of the electric susceptibility, 48-point k-mesh for the exact exchange in that response) on 16 vCPUs (AMD EPYC).", "Together these used 3.0 vCPU-hours."]}}